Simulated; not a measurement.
{"formula": "LaTaO3(TeO3)", "space_group": "P-1", "property": "spin–orbit splittings at the band edges", "method": {"name": "r²SCAN with spin–orbit coupling", "program": "dft", "known_error": "In our tests on 11 semiconductors with no atom heavier than tellurium, r²SCAN's split-off energies were typically 5% under the measured ones (in Carrier and Wei, arXiv:cond-mat/0403409), while its gaps are usually too narrow, and its spin splittings have had only one test against measurement (Sakano et al., arXiv:1205.3005)."}, "notes": ["The bands, and so the gap, were made self-consistent with spin–orbit coupling, with no atom moved.", "The crystal has an inversion, which with time reversal keeps every level twofold, so no band's spins are split.", "Coordinates of k are in the reciprocal axes of the conventional cell.", "The remaining notes are on the crystal's structure and ground state.", "In a wide-gap oxide of Ti, V, Nb, Ta, Mo or W, the gap in r²SCAN is typically 0 to 15% below the measured edge of absorption, by our tests."], "values": {"r²SCAN_gap_without_the_coupling_eV": 3.94, "r²SCAN_gap_with_the_coupling_eV": 3.89, "valence_top_at": "zone-boundary point k = (0.5, 0, 0)", "conduction_bottom_at": "zone-boundary point k = (0, 0.5, 0)", "valence_spin_splitting_meV": 0, "valence_spin_splitting_coefficient_α_eV_Å": 0, "conduction_spin_splitting_meV": 0, "conduction_spin_splitting_coefficient_α_eV_Å": 0}, "structure": {"cell": {"a": 6.791, "b": 7.431, "c": 10.785, "alpha": 79.68, "beta": 76.84, "gamma": 90.08}, "sites": [["La", "2i", 0.1778, 0.2156, 0.1523], ["La", "2i", 0.2607, 0.3609, 0.4933], ["Ta", "2i", 0.3135, 0.0466, 0.8015], ["Ta", "2i", 0.3212, 0.5417, 0.7991], ["Te", "2i", 0.1712, 0.7034, 0.1999], ["Te", "2i", 0.2368, 0.871, 0.498], ["O", "2i", 0.0036, 0.1024, 0.7861], ["O", "2i", 0.0094, 0.4821, 0.8147], ["O", "2i", 0.0328, 0.1774, 0.4044], ["O", "2i", 0.1094, 0.63, 0.3838], ["O", "2i", 0.2143, 0.7871, 0.8169], ["O", "2i", 0.248, 0.0644, 0.9703], ["O", "2i", 0.3126, 0.4492, 0.9654], ["O", "2i", 0.3205, 0.0431, 0.5907], ["O", "2i", 0.3464, 0.6509, 0.5751], ["O", "2i", 0.3576, 0.3157, 0.7193], ["O", "2i", 0.3971, 0.3888, 0.2589], ["O", "2i", 0.4128, 0.995, 0.2198]], "relaxed_in": "r²SCAN", "starting_structure": "a guess, made by putting other elements into another crystal's structure, and relaxing or resizing it with learned potentials"}, "ground_state": {"method": "r²SCAN", "program": "dft", "energy_above_hull_meV_per_atom": 1, "magnetic_order": "none"}, "notes_on_the_results": {"notes": ["Without the coupling, neither edge is a threefold level that lies clear of the other bands, so no split-off energy is given."]}, "run_times": {"this_property": ["r²SCAN+SOC single point with band energies (36 atoms, 24 k-points, with a search for the band edges over many further k-points): 50 s on 16 vCPUs (Intel Xeon)."]}}